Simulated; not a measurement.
{"formula": "LaAuIn", "space_group": "P-62m", "property": "vacancy", "of": {"defect": "Au vacancy", "site": ["Au", "2d", "1/3", "2/3", 0.5], "charge": 0}, "method": {"name": "r²SCAN supercell, relaxed in a fixed cell", "program": "dft", "known_error": "In 25 pure metals the vacancy's energy was 0.3 eV from the measured one on average and up to 1.1 eV off; no alloy or metallic compound was checked, and of magnetic compounds only two oxides, whose O vacancies were 0.3 and 0.9 eV too high."}, "notes": ["It is in a supercell of 54 atoms that repeats every 11.6 Å.", "Its cell was run without spin, so no moment was looked for.", "In the compound the chemical potential of Au is at most its element's, and wherever it is lower, the vacancy costs less by as much.", "An element's sites are numbered in the order in which the structure lists them.", "The values leave out spin–orbit coupling."], "caution": "The crystal's structure or ground state is in some doubt; see the notes after the results.", "values": {"formation_energy_with_its_atom_put_in_its_element_eV": 1.98, "the_same_with_no_atom_moved_eV": 2.04, "element_as": "fcc Au (space group Fm-3m)", "change_of_net_moment_muB": null}, "structure": {"cell": {"a": 7.835, "c": 4.305}, "sites": [["La", "3f", 0.4143, 0, 0], ["Au", "1a", 0, 0, 0], ["Au", "2d", "1/3", "2/3", 0.5], ["In", "3g", 0.7546, 0, 0.5]], "relaxed_in": "r²SCAN", "starting_structure": "a measured one from the Crystallography Open Database"}, "ground_state": {"method": "r²SCAN", "program": "dft", "energy_above_hull_meV_per_atom": 0, "magnetic_order": "none"}, "notes_on_the_results": {"notes": ["Of the sites that DFT relaxed, the cheapest is Au2.", "Relaxing moves the nearest atoms: 3 In by 0.02 Å inwards; 6 La by 0.03 Å inwards.", "A learned potential (PET-OMat) gave DFT its first guesses, and found no other low minimum by pushing the atoms around this vacancy. Also relaxed: Au1, 0.04 eV higher (its largest move is In's 0.12 Å).", "The remaining notes are on the crystal's structure and ground state.", "Learned potentials relaxed some other structures of this formula and put them higher, and DFT didn't calculate them, so one may still be lower."]}, "run_times": {"this_property": ["The learned potential PET-OMat, relaxations of a supercell with a vacancy (53 atoms, 2 defect positions): 45 s on 16 vCPUs (AMD EPYC).", "r²SCAN relaxation in a fixed cell, 3 runs (3×3×3 k-mesh, 4 steps): from 55 s (53 atoms) to 1.8 min (54 atoms) on 16 vCPUs (AMD EPYC), summing to 3.6 min.", "r²SCAN single point, 2 runs (9 atoms): 23 s (162 k-points) and 59 s (750 k-points) on 4 vCPUs (AMD EPYC).", "r²SCAN single point, 4 runs (53 atoms): from 31 s (3×3×3 k-mesh) to 2.5 min (5×5×5 k-mesh) on 16 vCPUs (AMD EPYC), summing to 5.3 min.", "Together these used 2.7 vCPU-hours.", "Its runs, timed or not, include those on the perfect crystal, but not any shared ones behind its element's energy."]}}